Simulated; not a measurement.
{"formula": "Zn9In3Ga2", "space_group": "Immm", "property": "optical response and colour of a metal", "method": {"name": "r²SCAN", "program": "dft", "known_error": "In our tests on 21 metals, its reflectance near 633 nm missed the measured one by 4 percentage points in the median, but by 19 to 28 in copper, TiN and AuAl₂, and in an earlier test by 38 in VN."}, "notes": ["The spectrum is that of independent particles, without local fields or spin–orbit coupling. The free electrons' damping isn't calculated, but taken as 0.1 eV. The transitions between bands are smeared by 0.1 eV, and their lifetimes, which would smooth peaks and dips, are left out.", "A reflectance is a flat surface's at normal incidence, and the colour is that of its mirror reflection in daylight. They and ε are means over polarisations. The film is free-standing and has that mean ε, and the sunlight is AM1.5G. The sphere is far smaller than the wavelength, and a value for a range is a mean over photon energy.", "The lowest plasmon is taken as the first energy at which ε₁ rises through zero with an ε₂ under 2, or under 5 if that zero is sharp. The strongest peak of energy loss can lie far higher. Over 8 eV ε₁ often grazes zero, so the plasmon can be many eV wide, and another zero could have counted. Its energy hasn't been tested against measurement."], "structure": {"cell": {"a": 4.038, "b": 10.117, "c": 12.158}, "sites": [["Zn", "2a", 0, 0, 0], ["Zn", "8l", 0, 0.1262, 0.3554], ["Zn", "8l", 0, 0.2115, 0.1517], ["In", "2d", 0.5, 0, 0.5], ["In", "4j", 0.5, 0, 0.2089], ["Ga", "4h", 0, 0.3194, 0.5]], "relaxed_in": "r²SCAN", "starting_structure": "a calculated one from the Alexandria database"}, "values": {"unscreened_plasma_energy_of_free_electrons_eV": 8.61, "least_unscreened_plasma_energy_over_polarisations_eV": 7.79, "polarisation_of_plasmon_and_onset": "along a", "lowest_plasmon_eV": 12.03, "interband_onset_eV": null, "reflectance_percent": {"450 nm": 88, "550 nm": 86, "633 nm": 88, "650 nm": 89}, "permittivity_at_633_nm": {"ε1": -41, "ε2": 18}, "interband_ε2": {"0.5 eV": 231, "0.75 eV": 108, "1 eV": 60, "1.25 eV": 44, "1.5 eV": 31, "2 eV": 16, "3 eV": 6.1, "5 eV": 1.2}, "plasmonic_quality_−ε1/ε2_at_633_nm": 2.3, "colour_CIELAB": {"L*": 95, "a*": 1, "b*": -1, "C*": 2}, "sunlight_absorbed_by_an_opaque_piece_percent": 11, "daylight_through_a_10_nm_film_percent": 13, "width_of_hyperbolic_range_eV": 0.0, "absorption_of_a_small_sphere_in_water_um2_per_um3": {"400 to 700 nm": 4.0, "700 to 1350 nm": 0.89}, "mean_interband_ε2_from_800_to_2500_nm": 81}, "ground_state": {"method": "r²SCAN", "program": "dft", "energy_above_hull_meV_per_atom": 98, "magnetic_order": "none"}, "notes_on_the_results": {"notes": ["The free electrons' plasma energy is 8.61 eV (9.1 along a, 7.8 along b and 8.9 along c). The plasmon is given for light polarised along a, where the crystal conducts best. With the transitions between bands, the lowest plasmon lies at 12.03 eV, where that polarisation's ε₁ rises through zero and ε₂, with the free electrons' part, is 0.43.", "For light polarised along a, the ε₂ of the transitions between bands is already over 1 at 0.3 eV, the lowest energy that is looked at, so no onset is given. A clear window, in which it stays under 1 just above the plasmon, is looked for only where the plasmon lies under 5 eV.", "At 633 nm, depending on the polarisation, it reflects 86% along a, 88% along b and 90% along c, a contrast of 4 points.", "The absorption of a small sphere of it in water has no strong, clear peak between 0.5 and 5 eV, but rises to 61 μm² per μm³ by 5 eV. The sphere's plasmon needs ε₁ near −3.5 and a small ε₂."]}, "run_times": {"this_property": ["r²SCAN single point with independent-particle optics (14 atoms, 288 k-points, 144-point k-mesh for the optics, 163 bands, k·p interpolation between the k-points): 3.8 min on 4 vCPUs (Intel Xeon)."]}}